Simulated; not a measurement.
{"formula": "C21H19N3O4", "space_group": "P1", "property": "spin–orbit splittings at the band edges", "method": {"name": "r²SCAN with spin–orbit coupling", "program": "dft", "known_error": "In our tests on 11 semiconductors with no atom heavier than tellurium, r²SCAN's split-off energies were typically 5% under the measured ones (in Carrier and Wei, arXiv:cond-mat/0403409), while its gaps are usually too narrow, and its spin splittings have had only one test against measurement (Sakano et al., arXiv:1205.3005)."}, "notes": ["The bands, and so the gap, were made self-consistent with spin–orbit coupling, with no atom moved.", "Coordinates of k are in the reciprocal axes of the conventional cell.", "The remaining notes are on the crystal's structure and ground state.", "In a crystal of molecules, the gap in r²SCAN+rVV10 was typically 35 to 45% narrower than by G₀W₀ in our tests."], "structure": {"cell": {"a": 5.069, "b": 8.115, "c": 11.326, "alpha": 71.83, "beta": 87.27, "gamma": 76.86}, "sites": [["C", "1a", 0, 0, 0], ["C", "1a", -0.0132, 0.1795, 0.2951], ["C", "1a", 0.0387, 0.8182, 0.0614], ["C", "1a", 0.0246, -0.0023, 0.3522], ["C", "1a", 0.1749, 0.2475, 0.2112], ["C", "1a", 0.2486, 0.8843, 0.3237], ["C", "1a", 0.3257, 0.5003, 0.8358], ["C", "1a", 0.3404, 0.975, 0.7223], ["C", "1a", 0.4087, 0.1324, 0.1894], ["C", "1a", 0.4449, 0.9499, 0.2452], ["C", "1a", 0.4616, 0.5937, 0.4471], ["C", "1a", 0.5028, 0.4115, 0.4662], ["C", "1a", 0.6217, 0.6549, 0.5128], ["C", "1a", 0.6423, 0.9876, 0.8723], ["C", "1a", 0.6735, 0.8072, 0.9355], ["C", "1a", 0.7098, 0.2989, 0.5481], ["C", "1a", 0.8047, 0.0846, 0.9061], ["C", "1a", 0.8222, 0.5301, 0.5924], ["C", "1a", 0.8719, 0.7229, 0.0296], ["C", "1a", 0.885, 0.5317, 0.0962], ["C", "1a", 0.99, 0.5939, 0.6676], ["H", "1a", 0.1261, 0.0759, 0.0251], ["H", "1a", 0.1916, 0.7534, 0.1348], ["H", "1a", 0.1877, 0.3377, 0.7467], ["H", "1a", 0.2108, 0.613, 0.863], ["H", "1a", 0.1967, 0.9109, 0.784], ["H", "1a", 0.2314, 0.0698, 0.6396], ["H", "1a", 0.2986, 0.4814, 0.1218], ["H", "1a", 0.3766, 0.3841, 0.9179], ["H", "1a", 0.3755, 0.3609, 0.4181], ["H", "1a", 0.5138, 0.5335, 0.7943], ["H", "1a", 0.4997, 0.8763, 0.698], ["H", "1a", 0.5599, 0.1854, 0.1277], ["H", "1a", 0.5474, 0.7294, 0.9135], ["H", "1a", 0.6221, 0.8599, 0.2251], ["H", "1a", 0.5902, 0.794, 0.5052], ["H", "1a", 0.7498, 0.156, 0.5649], ["H", "1a", 0.7813, 0.2243, 0.855], ["H", "1a", 0.8098, 0.2692, 0.3141], ["H", "1a", 0.8822, 0.9424, 0.4183], ["O", "1a", 0.2588, 0.7024, 0.3671], ["O", "1a", 0.4596, 0.0785, 0.7779], ["O", "1a", 0.6823, 0.469, 0.1027], ["O", "1a", 0.9604, 0.7537, 0.6551], ["N", "1a", 0.13, 0.4316, 0.1477], ["N", "1a", 0.1617, 0.4635, 0.7506], ["N", "1a", 0.87, 0.3551, 0.61]], "relaxed_in": "r²SCAN+rVV10", "starting_structure": "a measured one from the Crystallography Open Database"}, "values": {"r²SCAN_gap_without_the_coupling_eV": 3.22, "r²SCAN_gap_with_the_coupling_eV": 3.22, "valence_top_at": "zone-boundary point k = (0.5, 0.5, 0.5)", "conduction_bottom_at": "near k = (−0.42, 0.25, 0.5)", "valence_spin_splitting_meV": 0, "valence_spin_splitting_coefficient_α_eV_Å": "under 0.05", "conduction_spin_splitting_meV": 0}, "ground_state": {"method": "r²SCAN+rVV10", "program": "dft", "energy_above_hull_meV_per_atom": 208, "magnetic_order": "none"}, "notes_on_the_results": {"notes": ["Without the coupling, neither edge is a threefold level that lies clear of the other bands, so no split-off energy is given.", "Spins at the valence edge: the band's two branches lie within 1 meV of each other. Near the zone-boundary point k = (0.5, 0.5, 0.5) they have no splitting that is linear in k, or one with a coefficient under 0.05 eV Å.", "Spins at the conduction edge: the band's two branches lie within 1 meV of each other. The edge is a valley away from the k-points at which time reversal makes them meet, so it has no linear coefficient."]}, "run_times": {"this_property": ["r²SCAN single point, 2 runs (47 atoms): 17 s (24 k-points) and 36 s (120 k-points) on 16 vCPUs (Intel Xeon).", "r²SCAN single point with band energies, 2 runs (47 atoms, 24 k-points): 40 s (bands at 68 k-points) and 51 s (bands at 115 k-points) on 16 vCPUs (Intel Xeon).", "r²SCAN+SOC single point with band energies (47 atoms, 24 k-points, with a search for the band edges over many further k-points): 2.2 min on 16 vCPUs (Intel Xeon).", "Together these used 74 vCPU-minutes."]}}